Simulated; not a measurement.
{"formula": "Sc2Te3", "space_group": "P-31c", "property": "dielectric response", "method": {"name": "r²SCAN perturbation theory for the field, and r²SCAN+rVV10 finite displacements for the vibrations, at 0 K", "program": "dft"}, "notes": ["In our tests on crystals that have gaps under 1.5 eV and no Pb or Bi, the electronic permittivity was up to 40% off.", "The indices and the reflectance, at normal incidence, hold well below the gap and above the vibrations, and the polarisability is by Clausius and Mossotti's relation. A single permittivity is a mean over directions, and the single index and the reflectance follow from the mean electronic permittivity. The principal indices are listed lowest first, and the birefringence is their spread.", "Tensors have x along a and y in the plane of a and b, and a Born tensor is that of the atom at its site's listed position, with a row for each direction of the field. An element's sites are numbered in the structure's order.", "The listed frequencies are harmonic, at Γ and transverse, with each degenerate set given once. Stability away from Γ wasn't calculated.", "The remaining notes are on the crystal's structure and ground state.", "The ground state's band edges weren't searched for again with spin–orbit coupling, so its gap with that may be too wide. The ground state's two gaps alone don't show whether spin–orbit coupling has inverted the bands.", "With spin–orbit coupling a gap in r²SCAN+rVV10 is usually too narrow, unless the bands are inverted, so it needn't be nearer the real one than the gap without."], "caution": "Some of these results are doubtful; see the notes after them.", "values": {"static_permittivity": 22.9, "electronic_permittivity": 12.1, "ionic_permittivity": 10.8, "refractive_index": 3.48, "principal_refractive_indices": [3.461, 3.493, 3.493], "birefringence": 0.032, "reflectance_below_the_gap": 0.307, "electronic_polarisability_Å3_per_formula_unit": 28.2, "static_permittivity_tensor": [[23.0, 0, 0], [0, 23.0, 0], [0, 0, 22.7]], "electronic_permittivity_tensor": [[12.2, 0, 0], [0, 12.2, 0], [0, 0, 12.0]], "born_charges_e": [{"site": "Sc1", "mean": 4.14, "tensor": [[4.9, 0.81, 0], [-0.81, 4.9, 0], [0, 0, 2.62]]}, {"site": "Sc2", "mean": 5.06, "tensor": [[3.88, 0, 0], [0, 3.88, 0], [0, 0, 7.42]]}, {"site": "Sc3", "mean": 3.58, "tensor": [[4.13, 0.41, 0], [-0.41, 4.13, 0], [0, 0, 2.48]]}, {"site": "Te", "mean": -2.73, "tensor": [[-2.73, -0.34, -0.51], [-0.31, -2.95, -0.99], [-0.55, -1.05, -2.5]]}], "infrared_active_frequencies_cm-1": [40, 73, 81, 90, 95, 115, 117, 170, 174, 175, 187, 193, 209, 219, 281], "permittivity_that_each_adds": [0.0, 0.01, 0.33, 0.0, 0.0, 0.0, 0.44, 2.98, 0.37, 1.83, 3.39, 1.31, 0.04, 0.12, 0.0], "other_optical_frequencies_cm-1": [65, 79, 79, 82, 84, 84, 87, 96, 103, 113, 116, 121, 122, 137, 146, 180, 185, 187, 197, 209, 223, 259, 272], "highest_polar_longitudinal_frequency_cm-1": 281}, "structure": {"cell": {"a": 7.139, "c": 13.571}, "sites": [["Sc", "2b", 0, 0, 0], ["Sc", "2c", "1/3", "2/3", 0.25], ["Sc", "4f", "1/3", "2/3", 0.5077], ["Te", "12i", 0.0058, 0.3346, 0.1251]], "relaxed_in": "r²SCAN+rVV10", "starting_structure": "a calculated one from the Open Quantum Materials Database"}, "ground_state": {"method": "r²SCAN+rVV10", "program": "dft", "energy_above_hull_meV_per_atom": 0, "magnetic_order": "none"}, "notes_on_the_results": {"notes": ["The least direct gap is only 0.60 eV in r²SCAN+rVV10, whose gaps are usually too narrow, so the electronic permittivity and the figures that grow with it may be too large. In our tests r²SCAN's ε∞ was 7% above measurement in GaAs, but 29% in Cu₂O, whose band edge has d states.", "Of the 10.8 that the ions add to the mean permittivity, 3.39 comes from the vibration at 187 cm⁻¹ (kinetic energy 70% Sc and 30% Te), 2.98 from that at 170 cm⁻¹ (85% Sc and 15% Te) and 1.83 from that at 175 cm⁻¹ (79% Sc and 21% Te). The lowest vibration that adds 0.1 or more is at 81 cm⁻¹ (78% Te and 22% Sc), and adds 0.33. The polar vibrations' mean frequency, weighted by what each adds and taken over inverse squares, is 166 cm⁻¹.", "The lowest optical vibration's kinetic energy is 84% Te and 16% Sc, and the highest one's 95% Sc.", "Spin–orbit coupling more than halves the gap in r²SCAN+rVV10, so these values, which leave it out, may be far off.", "The structure's symmetry forbids piezoelectricity.", "The remaining notes are on the crystal's structure and ground state.", "In r²SCAN+rVV10, a gap as narrow as this crystal's is often half the real one, or less."], "on_the_method": {"known_error": "In our tests against measurements, in r²SCAN, electronic permittivities over 5, in transition metals' compounds, were typically 16% too high (12 crystals), and static ones from 20 to 40 were 16% off (20, mostly measured at room temperature)."}}, "run_times": {"this_property": ["r²SCAN+rVV10 finite-difference Γ-point phonons with their ground state (20 atoms, 75 k-points): 4.9 min on 16 vCPUs (Intel Xeon).", "r²SCAN DFPT permittivity and Born charges with their ground state (20 atoms, 75 k-points, further k-points of its own for the field's response): 2.5 min on 16 vCPUs (Intel Xeon).", "Together these used 2.0 vCPU-hours."]}}